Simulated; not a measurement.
{"formula": "K3Y2UTe6", "space_group": "C2/m", "property": "refractive index and optical absorption", "method": {"name": "r²SCAN+rVV10 by independent particles, moved to HSE06's gap, without excitons, local fields, phonons or spin–orbit coupling", "program": "dft", "known_error": "In our test on PbTe, whose gap spin–orbit coupling nearly closes, this method falsely made it a solar cell of 28% efficiency."}, "notes": ["Spin–orbit coupling, which is left out, splits a partly filled f shell, and may change the gap and this spectrum markedly.", "The onsets share the error of HSE06's gap. We have no test on such magnets, and in our tests on four magnetic dioxides of actinides HSE06 missed the measured gap by 0.3 eV on average.", "Coordinates of k are in the reciprocal axes of the conventional cell.", "The remaining notes are on the crystal's structure and ground state.", "A partly filled 5f shell has several states in r²SCAN, and a calculation can end in one that is up to 0.1 eV per atom above the lowest, with another gap and another ranking of the magnetic orders.", "The ground state's moments on uranium are the spins alone, without the orbital moments that spin–orbit coupling brings. The real moments on uranium, and their order, may be quite different, or they may vanish.", "The ground state's two gaps alone don't show whether spin–orbit coupling has inverted the bands.", "With spin–orbit coupling a gap in r²SCAN+rVV10 is usually too narrow, unless the bands are inverted, so it needn't be nearer the real one than the gap without.", "r²SCAN+rVV10 can choose the wrong magnetic order, or give one to a crystal that really has none."], "caution": "Some of these results are doubtful; see the notes after them.", "structure": {"cell": {"a": 7.812, "b": 13.53, "c": 8.512, "beta": 107.83}, "sites": [["K", "2a", 0, 0, 0], ["K", "4g", 0, 0.3355, 0], ["Y", "4h", 0, 0.167, 0.5], ["U", "2d", 0, 0.5, 0.5], ["Te", "4i", 0.2306, 0, 0.7134], ["Te", "8j", 0.2417, 0.3298, 0.7142]], "relaxed_in": "r²SCAN+rVV10", "starting_structure": "a calculated one from the Alexandria database"}, "values": {"refractive_index_at_long_wavelengths": 2.45, "electronic_permittivity": 5.99, "refractive_index_at_589_nm": 2.39, "refractive_index_at_589_nm_by_polarisation": {"perpendicular to the ab plane": 2.38, "along b": 2.39, "along a": 2.39}, "birefringence_at_long_wavelengths": 0.214, "birefringence_at_589_nm": 0.012, "abbe_number": null, "onset_of_direct_absorption_at_1_per_μm_eV": 1.41, "onset_above_band_gap_eV": 0.06, "onset_of_direct_absorption_at_10_per_μm_eV": 3.55, "direct_absorption_at_589_nm_per_μm": 3.0, "efficiency_of_an_ideal_solar_cell_0.5_μm_thick_by_direct_absorption_percent": 28.0}, "ground_state": {"method": "r²SCAN+rVV10", "program": "dft", "energy_above_hull_meV_per_atom": 2, "magnetic_order": "ferromagnetic", "kind_of_order_is_decided_in_this_method": false}, "notes_on_the_results": {"notes": ["Spin–orbit coupling takes much of r²SCAN+rVV10's gap, so this spectrum, which lacks it, may be far from the real one.", "Every transition is moved up by 0.96 eV, which makes the least direct gap 1.41 eV, as in HSE06. The band gap in HSE06 is 1.36 eV, and without phonons nothing is absorbed between the two.", "The transition across r²SCAN+rVV10's least direct gap, at the zone-boundary point k = (0, 1, 0), is weak: its Kane energy 2|p|²/m is 0.19 eV, as a mean over polarisations. That is summed over the 2 transitions within about 0.03 eV of the lowest. The first transition at that point whose mean Kane energy is 1 eV or more lies 2.02 eV higher.", "The polarisations' onsets lie close together: their spread, from where one reaches 1 per μm to where all do, is 0.04 eV.", "Up to 8 eV, the mean ε₂, smoothed by 0.1 eV, has peaks of 1.8 at 1.7 eV, 0.53 at 2.5 eV, 10 at 3.9 eV and 8.2 at 6.0 eV.", "Light of 589 nm lies above the direct gap, so the index there is the real part of a complex one, which we haven't tested and which can change fast with the wavelength. The mean index rises by 0.1488 from 656 to 486 nm, for an Abbe number of 9.3, which doesn't count, since the crystal absorbs at or near those wavelengths.", "Sunlight (AM1.5G) offers 34.5 mA/cm² above the band gap of 1.36 eV, of which a film 500 nm thick on a mirror, with no reflection at its front, absorbs 28.8 by direct transitions. With only the radiative loss of a perfect absorber with that gap, a film's efficiency would be 28.0%. That is as uncertain as the absorption near the edge.", "The shift exceeds the gap that it corrects, so the strength of the absorption near the edge is uncertain. Where that absorption is strong, the index is uncertain too, even at long wavelengths. In a magnet one shift for all transitions is crude, and those within an ion's own shell, which colour many such crystals, are missing. With uranium, spin–orbit coupling could lower the edge by anything from almost nothing to about 1.2 eV, and no value from this spectrum is corrected for that. If p, d or f levels of uranium and Te form a band edge, spin–orbit coupling mixes them, which can brighten a weak or forbidden transition, though not one that parity forbids. r²SCAN+rVV10 misplaces the f levels of uranium, so the transitions from or to them are unreliable.", "The remaining notes are on the crystal's structure and ground state.", "The magnetic order is undecided, since the lowest states are too close to rank with confidence.", "The gap depends on the order: in r²SCAN+rVV10 and on the same k-points, another state, with opposed spins and no net moment, has a gap that is 0.09 eV wider.", "In r²SCAN+rVV10, a gap as narrow as this crystal's is often half the real one, or less."]}, "run_times": {"this_property": ["HSE06 single point with band energies (12 atoms, 3×3×3 k-mesh, bands at 8 k-points, spin-polarised): 15 min on 16 vCPUs (Intel Xeon).", "HSE06 single point with band energies (12 atoms, 3×3×3 k-mesh, bands at 8 k-points, spin-polarised): 7.9 min on 32 vCPUs (Intel Xeon).", "PBEsol+U single point, 2 runs (12 atoms, 8 k-points, spin-polarised): 22 to 56 s each on 4 vCPUs (Intel Xeon).", "PBEsol+U search for the lowest filling of the orbitals (12 atoms, 8 k-points, spin-polarised, light settings): 3.6 min on 4 vCPUs (Intel Xeon).", "r²SCAN+rVV10 single point with independent-particle optics, 2 runs (12 atoms, 128 k-points, spin-polarised): 2.6 min (1 k-point for the optics, 39 empty bands) and 23 min (95 empty bands, k·p interpolation between the k-points) on 16 vCPUs (Intel Xeon).", "Together these used 15 vCPU-hours."]}}